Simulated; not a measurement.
{"formula": "SrHf(AsO4)2", "space_group": "P-3", "property": "orbital make-up of the electronic states", "method": {"name": "r²SCAN, with Löwdin's projections of the states", "program": "our DFT code", "known_error": "In our tests on 61 crystals, our DFT code and VASP agreed within 0.05 eV on a centre and 1 point on a share nine times in ten, but another choice of orbitals often changes a share by 10 to 60% of itself, and typically moves a centre by 0.1 eV, or by 0.3 for an early metal's d and 0.7 for a metal's p."}, "notes": ["Our DFT code projects the states on free atoms' orbitals, made orthogonal by Löwdin's method, and our own script averages over energy, so counts and shares are approximate.", "A shell's centre is the mean energy of the middle 80% of its filled states, over all its element's atoms, and its marks are the means around their 10% and 90% points. Its count includes its share of the bonds, so a formally empty shell has one too.", "What a shell has below the lowest energy that is counted, as in the 2s bands of N, O and F, is left out, so its count can be short.", "Energies are from the valence-band top, and states are counted down to −12 eV, or −17 for As 4s. A shell may have gaps between its marks, so its centre is a mean and needn't be a level. Weight in a distant band can pull a mark far out, and the centre too.", "The shares of the highest filled and the lowest empty state are means over any states that are degenerate with them. Those within 0.3 eV can differ, since a flatter band nearby can outweigh that state.", "The rest of the states lies in shells that aren't named, such as most elements' outer s, or in no orbital, as between the atoms. At the lowest empty state it is so large that the named shells are a poor description. Most metals' empty p shells aren't projected on, so their neighbours' counts and shares take in part of that weight.", "The empty d shell of Sr is projected on for the shares, and not for the counts.", "The d shell of Sr is wide enough to take in part of the neighbours' states, so its weight in the filled states can be too high.", "These states are calculated without spin–orbit coupling, which would split Hf 5d.", "The remaining notes are on the crystal's structure and ground state.", "The gap in r²SCAN is typically 20 to 30% too narrow, by our tests."], "structure": {"cell": {"a": 5.425, "c": 7.068}, "sites": [["Sr", "1a", 0, 0, 0], ["Hf", "1b", 0, 0, 0.5], ["As", "2d", "1/3", "2/3", 0.2293], ["O", "2d", "1/3", "2/3", 0.9962], ["O", "6g", 0.1313, 0.3327, 0.314]], "relaxed_in": "r²SCAN", "starting_structure": "a calculated one from the Alexandria database"}, "values": {"filled_shells": {"Hf 5d": {"electrons_per_atom": 1.7, "centre_eV": -3.88, "lower_mark_eV": -7.3, "upper_mark_eV": -1.9}, "As 4s": {"electrons_per_atom": 0.5, "centre_eV": -8.46, "lower_mark_eV": -8.9, "upper_mark_eV": -6.5}, "As 4p": {"electrons_per_atom": 1.1, "centre_eV": -4.69, "lower_mark_eV": -6.0, "upper_mark_eV": -2.1}, "O 2p": {"electrons_per_atom": 5.0, "centre_eV": -2.35, "lower_mark_eV": -5.9, "upper_mark_eV": -0.5}}, "shares_within_0.3_eV_of_the_valence_band_top_percent": {"O 2p": 95, "Sr 4d": 1, "As 4p": 1, "the rest": 2}, "shares_within_0.3_eV_of_the_conduction_band_bottom_percent": {"Hf 5d": 29, "As 4s": 20, "O 2p": 14, "As 4p": 7, "Sr 4d": 2, "the rest": 28}, "shares_of_the_highest_filled_state_percent": {"O 2p": 98, "As 4p": 1, "the rest": 2}, "shares_of_the_lowest_empty_state_percent": {"As 4s": 21, "Hf 5d": 18, "O 2p": 13, "As 4p": 6, "Sr 4d": 2, "the rest": 40}}, "ground_state": {"method": "r²SCAN", "program": "our DFT code", "energy_above_hull_meV_per_atom": 40, "magnetic_order": "none"}, "run_times": {"this_property": ["Our DFT code, r²SCAN single point with density of states, 2 runs (12 atoms, 144 k-points, 1,152-point k-mesh for the density of states): 17 to 19 s each on 16 vCPUs (AMD EPYC).", "Of these, the runs added for the analysis of the shells (methods run: r²SCAN) used 4.5 vCPU-minutes.", "Of these, the runs added for the analysis of the band edges (methods run: r²SCAN) used 5.1 vCPU-minutes.", "A calculation may also rest on runs that weren't added for it."]}}